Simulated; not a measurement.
{"formula": "LiErSe2", "space_group": "R-3m", "property": "band gap under pressure", "method": {"name": "r²SCAN, from cells of slightly less and more volume with the shape and atoms relaxed, at 0 K", "program": "our DFT code", "known_error": "In our tests of r²SCAN on nine mostly stiff crystals without moments, the gap's dE/d ln V was on average 1.0 eV from the measured one and its dE/dP 7 meV per GPa, though a soft crystal's error per GPa can be many times that; none of those tests used our PAW files with 4f in the core."}, "notes": ["With 4f held in the core, the band edges are those of the other electrons, and the real crystal may have a 4f level between them.", "The remaining notes are on the crystal's structure and ground state.", "Er is calculated as trivalent, with its 4f electrons held in the core, so their moment and levels are left out. Its PAW file is pslibrary's, regenerated with an added f projector that was set by agreement with VASP.", "The gap in r²SCAN is usually too narrow, but the 4f levels that are left out, above all Pr's and Tb's, can really lie inside a wide gap, and make the real one narrower still."], "caution": "Some of these results are doubtful; see the notes after them.", "values": {"gap_slope_with_pressure_meV_per_GPa": -90.1, "gap_slope_with_log_volume_eV": 4.03, "least_direct_gap_slope_with_log_volume_eV": null, "hydrostatic_bulk_modulus_GPa": 44.7}, "structure": {"cell": {"a": 4.019, "c": 19.422}, "sites": [["Li", "3a", 0, 0, 0], ["Er", "3b", 0, 0, 0.5], ["Se", "6c", 0, 0, 0.2498]], "relaxed_in": "r²SCAN", "starting_structure": "a calculated one from the Materials Project"}, "ground_state": {"method": "r²SCAN", "program": "our DFT code", "energy_above_hull_meV_per_atom": 0, "band_gap_eV": 2.04, "magnetic_order_without_4f_moments": "none"}, "notes_on_the_results": {"notes": ["With 2% less and more volume (steps of 0.02 in ln V), and the shape and atoms relaxed, the pressure changes by +0.94 and −0.85 GPa, which is a bulk modulus of 44.7 GPa. Each 1% of volume changes a by 0.26% and c by 0.47%.", "The r²SCAN gap changes by −83 meV when squeezed and by +79 meV when stretched, so dE/d ln V is 4.03 eV and dE/dP is −90.1 meV per GPa.", "The least direct gap changes by −39 meV when squeezed and by +31 meV when stretched. Those make no single slope. The squeezed side alone gives a dE/d ln V of 1.96 eV and the stretched side 1.53, and neither counts as a result.", "The remaining notes are on the crystal's structure and ground state.", "Learned potentials relaxed some other structures of this formula and put them higher, and DFT didn't calculate them, so one may still be lower."]}, "run_times": {"this_property": ["Our DFT code, r²SCAN relaxation in a fixed cell, 5 runs (4 atoms, 500 k-points): from 8 s (1 step) to 15 s (3 steps) on 4 vCPUs (AMD EPYC), summing to 57 s.", "Our DFT code, r²SCAN single point with band energies, 3 runs (4 atoms, 108 k-points): from 7 s (bands at 48 k-points) to 7 s (bands at 41 k-points) on 4 vCPUs (AMD EPYC), summing to 21 s.", "Together these used 5.2 vCPU-minutes."]}}